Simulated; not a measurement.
{"film": "amorphous Si₃N₄", "guest": "Ru", "method": "Plane-wave PAW DFT in our DFT code, at Γ, in fixed periodic cells with one added atom of the guest. Many starts were proposed by a learned potential, and r²SCAN found every structure here, with a cutoff of 330 eV, coarse grids and a held total spin. Energies are single points at those structures, with a free spin and the program's search for lower electronic states, in r²SCAN, r²SCAN+rVV10 and PBEsol at 570 eV, and in HSE06 and DD-PBE0 at 510 eV. (The cutoffs are smooth, and the program's warnings quote their upper ends, 10% higher.) Another method may prefer another site, spin or path than r²SCAN's. DD-PBE0 is PBE0 with 1/ε∞ of exact exchange, here 0.24. A full shell with a wide gap was tested for a magnetic state only in r²SCAN. There is no spin–orbit coupling, and no thermal or zero-point term. A cell's highest filled and lowest empty Kohn–Sham levels are given where they lie at the guest, shifted for its images, which can put them outside the gap.", "cells": "The film is modelled by 6 periodic cells, with no surface, which were chosen from 32 for a low energy, a wide gap and few dangling bonds. First learned NEP potentials quenched them from the melt at a median rate of about 20 K/ps and a chosen density, with springs against gas molecules, and the learned PET-MAD-S 1.6 annealed those. r²SCAN, in an earlier build of our DFT code, then aged each by keeping whichever of over 100 local disturbances lowered it, and r²SCAN+rVV10 relaxed it to zero stress. This record uses 4 of them.", "check_against_measurements": "We found no measured energy of solution or charge level to check these against. Ten ions' bonds in silica, two silicate glasses and As₂Se₃ were a mean of 3.7% from those in X-ray absorption, and mostly too long, which missed our mark of 3%. The measured ions have compensating charges nearby, which these lack, and six are in a glass of another composition.", "known_errors": "Cells scatter by a median 0.14 eV, and in 10 trials another seed's first search moved the stablest energy by a mean of 0.15 eV (each about 6% of a typical one), and at worst by 0.65 eV. In cells four times as large, 9 energies at charge +1 moved by a mean of 0.02 eV (about 1%), 16 at +2 by 0.10 eV (2%), and 10 at higher charges by 0.25 eV (5%), and at worst by 0.53 eV. About a tenth of charged sites have a potential that is centred away from the guest, and can be further off. VASP's r²SCAN, at the same structures, differed from 21 energies of solution by a mean of 0.04 eV (1.5%). A search twice as hard found a site over 0.1 eV lower for 16 of 81 charges, and ended that much higher for 3. Real films have rarer and deeper sites, and other defects, than a few small cells do, and their density may differ.", "film_alone": {"atoms_in_a_cell": {"N": 64, "Si": 48}, "density_g_per_cm3": 3.08, "r²SCAN_permittivity_at_Γ_as_a_median_of_three_cells": {"static": 8.44, "optical": 4.11}, "gap_at_Γ_eV": {"r²SCAN": 3.44, "r²SCAN+rVV10": 3.4, "PBEsol": 2.91, "HSE06": 4.31, "DD-PBE0": 4.98}, "flaws_summed_over_these_cells": {"N with 4 bonds": 14, "N with 2 bonds": 8, "Si with 5 bonds": 6}}, "definitions": "An energy of solution is that of moving one atom from its own crystal (hcp Ru, relaxed in each semilocal method on a dense mesh), or from the vacuum, to the lowest site found in a cell. Any electrons go to or from the middle of that method's gap. A real contact sets another Fermi level, and each eV higher adds the charge × 1 eV, so a negative energy needn't mean that the metal dissolves. A charge is the whole cell's, and needn't be the guest's oxidation state. Its images are corrected by Kumagai and Oba's scheme. Charges from −1 to +4 were tried. A learned potential relaxed over 100 starts in a cell, in its voids and its bonds, and at each charge r²SCAN relaxed the lowest few and some others. In cell 1 r²SCAN also started from low sites found there for Y. The guest replaces no atom, so a slow reaction with the film could end lower. A charge has values only if r²SCAN leaves no loose electron, hole or spin in the film in at least half of the cells, though the film's own bonds may take up or give a pair of electrons. A level under 0 or over the gap lies in a band. Two of the film's atoms count as bonded up to 0.33 Å over their covalent radii's sum, unless both are Si, Ge, B or P and they share two or more N, O or C neighbours. A bond is listed as broken or made only if their distance also changes by over 0.5 Å, and a metal's contacts with metals, Si or Ge aren't listed.", "stablest_charge_at_mid-gap": {"r²SCAN": "0", "r²SCAN+rVV10": "0", "PBEsol": "0", "HSE06": "0", "DD-PBE0": "0"}, "its_mean_energy_of_solution_eV": {"from_its_crystal": {"r²SCAN": 2.21, "r²SCAN+rVV10": 2.15, "PBEsol": 2.54}, "from_the_free_atom": {"r²SCAN": -4.07, "r²SCAN+rVV10": -4.52, "PBEsol": -5.23, "HSE06": -3.51, "DD-PBE0": -3.53}}, "references'_moments_μB": {"the_free_atom": 4.0}, "mean_charge_levels_over_the_valence_edge_eV": {"r²SCAN": {"+4/+3": -0.9, "+3/+2": -0.32, "+2/+1": 0.55, "+1/0": 1.18, "0/−1": 1.87}, "r²SCAN+rVV10": {"+4/+3": -0.89, "+3/+2": -0.31, "+2/+1": 0.54, "+1/0": 1.21, "0/−1": 1.88}, "PBEsol": {"+4/+3": -0.98, "+3/+2": -0.28, "+2/+1": 0.46, "+1/0": 1.25, "0/−1": 1.58}, "HSE06": {"+4/+3": -0.53, "+3/+2": 0.22, "+2/+1": 1.35, "+1/0": 1.79, "0/−1": 2.5}, "DD-PBE0": {"+4/+3": -0.19, "+3/+2": 0.55, "+2/+1": 1.68, "+1/0": 2.13, "0/−1": 2.84}}, "methods_agree_on": {"the_stablest_charge": true, "the_sign_from_its_crystal": true, "the_sign_from_the_free_atom": true}, "by_charge": {"−1": {"mean_from_its_crystal_eV": {"r²SCAN": 2.36, "r²SCAN+rVV10": 2.33, "PBEsol": 2.66}, "mean_from_the_free_atom_eV": {"r²SCAN": -3.91, "r²SCAN+rVV10": -4.34, "PBEsol": -5.11, "HSE06": -3.17, "DD-PBE0": -3.18}, "r²SCAN_lowest_sites": {"cell 1": {"from_its_crystal_eV": 2.4, "charge_correction_in_that_eV": 0.2, "film's_bonds_changed": {"broken": {"Si–N": 4}, "made": {"Si–N": 2}}, "neighbours_Å": "N 2.23, Si 2.24, N 2.34, N 2.35, Si 2.35, N 2.41", "guest's_Bader_charge_e": -0.15, "cell's_moment_μB": 1.0, "guest's_Hirshfeld_moment_μB": 0.75, "highest_filled_level": {"over_the_film's_valence_edge_eV": 1.49, "share_on_the_guest": 0.53}, "lowest_empty_level": {"over_the_film's_valence_edge_eV": 3.18, "share_on_the_guest": 0.59}, "atoms_within_3.6_Å_of_the_guest_xyz": "N -0.92 0.11 2.02; Si 2.11 0.24 0.72; N -1.63 -1.68 -0.11; N 0.87 -2.07 0.69; Si 0.08 2.27 0.60; N 1.00 -0.17 -2.19; N -1.62 2.28 0.25; Si -0.64 -2.73 0.80; Si -2.15 1.22 1.56; Si 0.44 0.66 2.91; N 1.98 -0.01 2.44; Si 2.57 -1.03 -1.78; Si -3.22 -0.85 -0.17; N -2.70 -0.65 -1.86; N 3.24 -0.83 -0.19; Si -1.90 -2.14 -1.79; N 2.85 1.76 0.44; N 0.20 2.38 2.44; Si 1.02 1.41 -2.97; Si 0.62 -1.61 -3.13"}, "cell 2": {"from_its_crystal_eV": 1.92, "charge_correction_in_that_eV": 0.19, "film's_bonds_changed": {"broken": {"Si–N": 2}}, "neighbours_Å": "N 1.98, N 2.19, Si 2.20, N 2.25, Si 2.27, N 2.61", "guest's_Bader_charge_e": -0.49, "cell's_moment_μB": 1.0, "guest's_Hirshfeld_moment_μB": 0.72, "highest_filled_level": {"over_the_film's_valence_edge_eV": 1.31, "share_on_the_guest": 0.53}, "lowest_empty_level": {"over_the_film's_valence_edge_eV": 2.49, "share_on_the_guest": 0.58}, "atoms_within_3.6_Å_of_the_guest_xyz": "N -1.38 1.36 0.39; N 1.66 1.27 -0.65; Si -1.49 -1.60 -0.33; N 0.24 -2.17 -0.53; Si -0.96 0.10 -2.06; N 1.40 0.74 2.07; Si 1.23 -1.46 -1.90; Si -2.36 0.85 1.64; Si -1.49 2.58 -0.78; N -2.16 -1.19 -1.91; N 0.32 -0.55 -3.07; Si 1.00 -2.87 0.90; Si 1.42 2.83 -0.16; N -1.40 1.77 -2.30; Si 2.71 -0.35 1.79; Si 3.11 0.51 -0.87; N 2.44 -1.92 1.07; N 0.00 -2.48 2.24; Si 0.18 0.66 3.30; N -1.52 0.56 3.10; N 2.94 -1.03 -1.65; N -0.14 3.57 -0.40"}, "cell 3": {"from_its_crystal_eV": 3.04, "charge_correction_in_that_eV": 0.12, "film's_bonds_changed": {"broken": {"Si–N": 1}, "made": {"Si–N": 1}}, "neighbours_Å": "N 2.10, N 2.24, Si 2.28, Si 2.34, N 2.45", "guest's_Bader_charge_e": -0.47, "cell's_moment_μB": 1.0, "guest's_Hirshfeld_moment_μB": 0.84, "highest_filled_level": {"over_the_film's_valence_edge_eV": 1.59, "share_on_the_guest": 0.62}, "lowest_empty_level": {"over_the_film's_valence_edge_eV": 3.41, "share_on_the_guest": 0.49}, "atoms_within_3.6_Å_of_the_guest_xyz": "N 0.91 -0.68 1.76; N -1.35 0.15 -1.78; Si -1.74 -1.46 0.21; Si -0.01 1.39 -1.88; N 0.88 -1.57 -1.67; Si -0.74 -1.46 -2.16; Si -0.44 -0.89 2.71; N 1.41 2.21 -1.54; N -1.22 -2.42 1.74; N -1.62 -2.52 -1.21; N 2.59 1.89 0.63; N -3.19 -0.79 0.41; Si 1.80 -0.56 -2.73; N -1.40 0.52 2.98; Si 2.86 1.48 -1.02; Si 1.69 -2.84 -0.81; N 0.69 0.57 -3.29; Si 2.12 -1.85 2.06; N 2.75 -2.11 0.43; N 3.11 -0.14 -1.67"}, "cell 4": {"charge_correction_in_that_eV": 0.17, "film's_bonds_changed": {"broken": {"Si–N": 3}, "made": {"Si–N": 2}}, "neighbours_Å": "Si 2.16, N 2.17, N 2.20, N 2.31, Si 2.47, N 2.66", "guest's_Bader_charge_e": -0.22, "cell's_moment_μB": 1.0, "guest's_Hirshfeld_moment_μB": 0.78, "highest_filled_level": {"over_the_film's_valence_edge_eV": 1.96, "share_on_the_guest": 0.59}, "lowest_empty_level": {"over_the_film's_valence_edge_eV": 3.32, "share_on_the_guest": 0.54}, "atoms_within_3.6_Å_of_the_guest_xyz": "Si -2.01 0.78 0.12; N 0.09 -1.23 1.78; N 0.21 1.07 -1.91; N 2.01 1.08 0.32; Si 1.04 2.12 -0.71; N -1.37 1.56 1.61; N 1.09 -2.38 -0.49; Si 0.37 -2.70 1.05; Si 1.22 -0.12 -2.75; Si -1.31 1.78 -2.46; N -2.25 2.26 -0.98; Si 0.94 -0.74 3.14; Si 2.27 1.61 1.89; N 0.11 3.40 -0.01; Si -0.33 2.99 1.63; N 2.83 -0.12 -2.06; Si 0.34 -2.90 -1.95; Si 3.22 1.12 -0.94; Si -1.70 0.72 3.08"}}}, "0": {"mean_from_its_crystal_eV": {"r²SCAN": 2.21, "r²SCAN+rVV10": 2.15, "PBEsol": 2.54}, "mean_from_the_free_atom_eV": {"r²SCAN": -4.07, "r²SCAN+rVV10": -4.52, "PBEsol": -5.23, "HSE06": -3.51, "DD-PBE0": -3.53}, "r²SCAN_lowest_sites": {"cell 1": {"from_its_crystal_eV": 2.33, "film's_bonds_changed": {"broken": {"Si–N": 4}, "made": {"Si–N": 2}}, "neighbours_Å": "N 2.17, N 2.20, N 2.26, Si 2.29, Si 2.40, N 2.46, N 2.47", "guest's_Bader_charge_e": 0.11, "cell's_moment_μB": 0, "highest_filled_level": {"over_the_film's_valence_edge_eV": 0.37, "share_on_the_guest": 0.53}, "lowest_empty_level": {"over_the_film's_valence_edge_eV": 2.28, "share_on_the_guest": 0.56}, "atoms_within_3.6_Å_of_the_guest_xyz": "N -0.84 0.08 2.00; N 0.89 -1.92 0.59; N -1.56 -1.63 -0.17; Si 2.16 0.30 0.69; Si 0.28 2.31 0.58; N -1.37 2.04 0.06; N 1.05 -0.13 -2.23; Si -2.05 1.21 1.51; Si -0.59 -2.68 0.75; Si 0.52 0.66 2.89; N 2.05 0.01 2.39; Si -3.17 -0.80 -0.24; N -2.63 -0.62 -1.93; Si -1.83 -2.11 -1.85; Si 2.64 -0.97 -1.84; N 0.29 2.36 2.38; N 3.28 -0.73 -0.24; N 2.85 1.84 0.44; Si 1.08 1.45 -3.01"}, "cell 2": {"from_its_crystal_eV": 2.3, "film's_bonds_changed": {"broken": {"Si–N": 2}}, "neighbours_Å": "N 1.97, N 2.15, N 2.28, Si 2.29, Si 2.38, N 2.48", "guest's_Bader_charge_e": -0.08, "cell's_moment_μB": 2.0, "guest's_Hirshfeld_moment_μB": 1.33, "highest_filled_level": {"over_the_film's_valence_edge_eV": 0.22, "share_on_the_guest": 0.4}, "lowest_empty_level": {"over_the_film's_valence_edge_eV": 1.61, "share_on_the_guest": 0.58}, "atoms_within_3.6_Å_of_the_guest_xyz": "N -1.43 1.33 0.30; N 1.58 1.22 -0.81; N 0.26 -2.16 -0.68; Si -1.46 -1.67 -0.55; Si -0.97 0.11 -2.17; N 1.36 0.71 1.94; Si 1.27 -1.51 -2.06; Si -2.43 0.88 1.57; Si -1.52 2.57 -0.87; Si 1.39 2.81 -0.30; Si 1.01 -2.89 0.78; Si 2.70 -0.37 1.67; N 0.34 -0.53 -3.13; N -0.01 -2.42 2.09; N -2.15 -1.19 -2.07; N 2.43 -1.93 0.93; Si 0.15 0.65 3.20; Si 3.08 0.49 -1.01; N -1.39 1.76 -2.39; N -1.54 0.54 2.98; N -2.42 -2.51 0.63; N 2.93 -1.06 -1.78; N -0.17 3.56 -0.51"}, "cell 3": {"from_its_crystal_eV": 2.68, "film's_bonds_changed": "none", "neighbours_Å": "N 2.15, N 2.18, Si 2.33, N 2.52, N 2.61", "guest's_Bader_charge_e": 0.14, "cell's_moment_μB": 2.0, "guest's_Hirshfeld_moment_μB": 1.68, "highest_filled_level": {"over_the_film's_valence_edge_eV": 1.31, "share_on_the_guest": 0.55}, "lowest_empty_level": {"over_the_film's_valence_edge_eV": 2.8, "share_on_the_guest": 0.72}, "atoms_within_3.6_Å_of_the_guest_xyz": "N -1.03 0.12 -1.89; N 1.20 -0.74 1.66; Si 0.33 1.36 -1.87; N -2.43 -0.60 0.30; N 1.21 -1.59 -1.68; Si -0.41 -1.46 -2.19; Si -0.10 -0.97 2.67; Si -1.90 -2.13 0.16; N -1.04 0.46 2.93; N -0.87 -2.49 1.76; N 1.75 2.21 -1.58; N -1.28 -2.65 -1.38; N 1.05 0.55 -3.30; Si -2.17 1.18 -2.50; Si 2.15 -0.60 -2.75; N 2.99 1.82 0.58"}, "cell 4": {"from_its_crystal_eV": 1.52, "film's_bonds_changed": {"broken": {"Si–N": 3}, "made": {"Si–N": 2}}, "guest's_Bader_charge_e": 0.18, "cell's_moment_μB": 2.0, "guest's_Hirshfeld_moment_μB": 1.49, "highest_filled_level": {"over_the_film's_valence_edge_eV": 0.88, "share_on_the_guest": 0.47}, "lowest_empty_level": {"over_the_film's_valence_edge_eV": 2.36, "share_on_the_guest": 0.62}}}}, "+1": {"mean_from_its_crystal_eV": {"r²SCAN": 2.75, "r²SCAN+rVV10": 2.65, "PBEsol": 2.74}, "mean_from_the_free_atom_eV": {"r²SCAN": -3.53, "r²SCAN+rVV10": -4.02, "PBEsol": -5.03, "HSE06": -3.14, "DD-PBE0": -3.16}, "r²SCAN_lowest_sites": {"cell 1": {"from_its_crystal_eV": 3.56, "charge_correction_in_that_eV": 0.19, "film's_bonds_changed": "none", "neighbours_Å": "N 2.05, N 2.20, N 2.21, N 2.28, Si 2.36, Si 2.55", "guest's_Bader_charge_e": 0.37, "cell's_moment_μB": 1.0, "guest's_Hirshfeld_moment_μB": 0.87, "highest_filled_level": {"over_the_film's_valence_edge_eV": -0.22, "share_on_the_guest": 0.51}, "lowest_empty_level": {"over_the_film's_valence_edge_eV": 1.04, "share_on_the_guest": 0.71}, "atoms_within_3.6_Å_of_the_guest_xyz": "N -1.46 -1.14 0.89; N 1.45 0.44 -1.59; N 1.17 -1.24 1.41; N -2.02 -0.08 -1.04; Si -1.26 -1.79 -0.89; Si 2.09 0.43 1.39; Si -0.41 -1.20 2.21; Si 1.03 -1.09 -2.44; N -0.56 0.47 2.86; N -1.12 2.59 0.88; Si -2.93 -0.29 0.51; N 1.89 2.20 1.12; N -0.52 -1.83 -2.49; Si 2.99 -0.39 -1.15; N 2.27 -1.90 -1.54; Si 0.41 2.99 1.46; Si -1.78 1.70 2.29; Si 1.45 2.04 -2.37; N 3.51 -0.11 0.49; N -0.18 -3.56 0.26; Si -2.59 0.97 -2.29"}, "cell 2": {"from_its_crystal_eV": 2.62, "charge_correction_in_that_eV": 0.18, "film's_bonds_changed": {"broken": {"Si–N": 2}, "made": {"Si–N": 1}}, "neighbours_Å": "N 1.98, N 2.15, N 2.18, Si 2.21, N 2.23", "guest's_Bader_charge_e": 0.25, "cell's_moment_μB": 1.0, "guest's_Hirshfeld_moment_μB": 0.74, "highest_filled_level": {"over_the_film's_valence_edge_eV": 0.22, "share_on_the_guest": 0.64}, "lowest_empty_level": {"over_the_film's_valence_edge_eV": 1.61, "share_on_the_guest": 0.63}}, "cell 3": {"from_its_crystal_eV": 2.88, "charge_correction_in_that_eV": 0.22, "film's_bonds_changed": "none", "neighbours_Å": "N 2.12, N 2.13, N 2.30, N 2.37, Si 2.45", "guest's_Bader_charge_e": 0.48, "cell's_moment_μB": 1.0, "guest's_Hirshfeld_moment_μB": 0.88, "highest_filled_level": {"over_the_film's_valence_edge_eV": -0.05, "share_on_the_guest": 0.6}, "lowest_empty_level": {"over_the_film's_valence_edge_eV": 1.62, "share_on_the_guest": 0.72}, "atoms_within_3.6_Å_of_the_guest_xyz": "N 1.11 -0.64 1.68; N -1.05 0.29 -1.83; N 1.13 -1.34 -1.50; N -2.31 -0.38 0.37; Si 0.27 1.52 -1.90; Si -0.47 -1.32 -2.13; Si -1.93 -1.98 0.24; Si -0.16 -0.83 2.74; N -1.33 -2.50 -1.31; N -0.92 -2.35 1.85; N 1.66 2.33 -1.47; N -1.08 0.61 2.97; Si 1.97 -2.70 -0.75; Si 2.12 -0.43 -2.68; N 1.02 0.69 -3.26; Si -2.23 1.33 -2.43; Si 2.39 -1.73 2.05"}, "cell 4": {"from_its_crystal_eV": 1.93, "charge_correction_in_that_eV": 0.2, "film's_bonds_changed": {"broken": {"Si–N": 2}, "made": {"Si–N": 1}}, "neighbours_Å": "N 1.99, N 2.27, Si 2.29, N 2.35, N 2.35, N 2.44", "guest's_Bader_charge_e": 0.4, "cell's_moment_μB": 1.0, "guest's_Hirshfeld_moment_μB": 0.74, "highest_filled_level": {"over_the_film's_valence_edge_eV": -0.06, "share_on_the_guest": 0.5}, "lowest_empty_level": {"over_the_film's_valence_edge_eV": 1.58, "share_on_the_guest": 0.59}, "atoms_within_3.6_Å_of_the_guest_xyz": "N 0.08 -1.15 1.62; N 1.85 1.32 0.06; Si -2.06 0.98 -0.13; N -1.20 1.55 1.30; N 0.22 1.15 -2.04; N 1.03 -2.10 -0.69; Si 0.38 -2.63 0.86; Si 1.03 2.41 -1.04; Si 0.96 -0.60 2.97; Si 1.24 0.04 -2.98; Si 2.22 1.78 1.66; N -2.17 2.20 -1.30; Si -1.68 0.83 2.84; Si -0.32 3.17 1.36; Si 0.33 -2.72 -2.17; N 2.40 0.32 2.53; Si -1.27 1.87 -2.74; N -0.03 3.55 -0.30"}}}, "+2": {"mean_from_its_crystal_eV": {"r²SCAN": 3.91, "r²SCAN+rVV10": 3.8, "PBEsol": 3.73}, "mean_from_the_free_atom_eV": {"r²SCAN": -2.36, "r²SCAN+rVV10": -2.87, "PBEsol": -4.04, "HSE06": -2.34, "DD-PBE0": -2.35}, "r²SCAN_lowest_sites": {"cell 1": {"from_its_crystal_eV": 4.77, "charge_correction_in_that_eV": 0.75, "film's_bonds_changed": {"broken": {"Si–N": 2}, "made": {"Si–N": 2}}, "neighbours_Å": "N 2.03, N 2.11, N 2.22, N 2.23, N 2.33, Si 2.51", "guest's_Bader_charge_e": 0.84, "cell's_moment_μB": 0, "highest_filled_level": {"over_the_film's_valence_edge_eV": -0.67, "share_on_the_guest": 0.37}, "lowest_empty_level": {"over_the_film's_valence_edge_eV": 0.73, "share_on_the_guest": 0.66}, "atoms_within_3.6_Å_of_the_guest_xyz": "N 0.00 2.03 -0.01; N -2.10 0.17 0.14; N -0.29 -2.20 0.07; N -0.81 -0.70 -1.95; N 1.16 0.76 1.87; Si -1.85 -1.56 0.66; Si 1.57 2.10 0.72; Si -2.23 0.31 -1.62; Si -0.24 0.69 -2.86; Si -0.44 -2.43 -1.66; Si 2.20 -0.63 2.32; Si -1.39 2.94 0.17; N 1.19 -1.99 2.33; N -1.59 1.67 -2.37; Si 0.99 -3.00 0.99; N -1.81 -1.60 2.34; N 1.19 1.54 -2.86; N 3.07 1.70 -0.13"}, "cell 2": {"from_its_crystal_eV": 3.82, "charge_correction_in_that_eV": 0.76, "film's_bonds_changed": "none", "neighbours_Å": "N 2.15, N 2.17, N 2.20, N 2.23, N 2.27, N 2.30, Si 2.37, Si 2.47", "guest's_Bader_charge_e": 0.75, "cell's_moment_μB": 0, "highest_filled_level": {"over_the_film's_valence_edge_eV": -0.46, "share_on_the_guest": 0.72}, "lowest_empty_level": {"over_the_film's_valence_edge_eV": 2.11, "share_on_the_guest": 0.57}, "atoms_within_3.6_Å_of_the_guest_xyz": "N 1.81 -1.14 -0.13; N -1.42 -0.91 1.37; N 0.21 0.63 2.10; N 1.28 1.42 -1.16; N -0.09 -1.27 -1.89; N -1.71 1.53 0.22; Si 0.06 0.52 -2.31; Si -1.55 0.82 1.74; Si -0.23 -1.07 2.58; Si 2.67 0.23 -0.93; Si 1.56 -1.95 -1.80; N -1.40 1.44 -2.46; Si 2.05 -2.28 1.13; N 0.73 -2.40 2.27; Si -2.56 1.90 -1.28; Si 1.66 1.29 2.86"}, "cell 3": {"from_its_crystal_eV": 4.19, "charge_correction_in_that_eV": 0.83, "film's_bonds_changed": "none", "neighbours_Å": "N 2.01, N 2.19, N 2.26, N 2.29, Si 2.57", "guest's_Bader_charge_e": 0.85, "cell's_moment_μB": 2.0, "guest's_Hirshfeld_moment_μB": 1.61, "highest_filled_level": {"over_the_film's_valence_edge_eV": -0.75, "share_on_the_guest": 0.67}, "lowest_empty_level": {"over_the_film's_valence_edge_eV": 0.36, "share_on_the_guest": 0.71}, "atoms_within_3.6_Å_of_the_guest_xyz": "N -1.84 -0.77 -0.23; N -0.24 0.03 -2.17; N -0.42 0.20 2.21; N 1.76 -0.99 1.09; Si 0.51 -1.29 2.16; Si -1.30 -2.35 -0.30; N -0.29 -2.74 1.27; Si -3.03 0.40 -0.42; Si 0.26 -1.63 -2.66; Si 0.94 1.24 -2.73; N -2.73 1.35 1.01; Si -2.24 0.44 2.39; Si 0.53 1.73 2.84; N 1.85 -1.80 -2.21; N -0.67 -2.79 -1.85; Si -1.54 0.96 -2.97; N 2.28 1.87 -2.05"}, "cell 4": {"from_its_crystal_eV": 2.87, "charge_correction_in_that_eV": 0.69, "film's_bonds_changed": {"broken": {"Si–N": 1}, "made": {"Si–N": 1}}, "neighbours_Å": "N 2.09, N 2.14, N 2.14, N 2.21, N 2.26, N 2.34, Si 2.47", "guest's_Bader_charge_e": 0.85, "cell's_moment_μB": 0, "highest_filled_level": {"over_the_film's_valence_edge_eV": 0.16, "share_on_the_guest": 0.64}, "atoms_within_3.6_Å_of_the_guest_xyz": "N 1.39 -1.20 0.99; N -1.14 -0.32 1.78; N 0.82 0.34 -1.95; N 0.88 2.03 0.08; N -0.66 -2.14 -0.34; N -1.62 1.29 -1.09; Si -1.91 -1.39 0.74; Si -0.76 2.53 -0.30; Si 1.05 -2.47 -0.01; Si 1.77 1.69 -1.46; Si -1.18 0.60 -2.65; Si 1.94 -0.84 2.47; N -3.12 -0.85 -0.34; Si 1.85 -0.91 -2.57; N 1.79 -2.33 -1.58; Si -3.27 0.83 -0.37; N -1.17 -1.16 -3.02; Si -0.87 0.19 3.32; N -1.54 2.90 1.12; Si -1.14 -2.64 -1.95"}}}, "+3": {"mean_from_its_crystal_eV": {"r²SCAN": 5.95, "r²SCAN+rVV10": 5.82, "PBEsol": 5.47}, "mean_from_the_free_atom_eV": {"r²SCAN": -0.33, "r²SCAN+rVV10": -0.85, "PBEsol": -2.3, "HSE06": -0.4, "DD-PBE0": -0.41}, "r²SCAN_lowest_sites": {"cell 1": {"from_its_crystal_eV": 7.25, "charge_correction_in_that_eV": 1.75, "film's_bonds_changed": {"broken": {"Si–N": 1}, "made": {"Si–N": 2}}, "neighbours_Å": "N 1.91, N 2.12, N 2.21, N 2.23, N 2.27", "guest's_Bader_charge_e": 1.1, "cell's_moment_μB": 1.0, "guest's_Hirshfeld_moment_μB": 0.64, "lowest_empty_level": {"over_the_film's_valence_edge_eV": -0.75, "share_on_the_guest": 0.55}, "atoms_within_3.6_Å_of_the_guest_xyz": "N 0.00 1.91 0.00; N -2.11 0.10 0.13; N -0.35 -2.19 0.05; N -0.83 -0.68 -1.96; N 1.13 0.71 1.84; Si -1.94 -1.64 0.65; Si 1.59 2.06 0.72; Si -2.28 0.27 -1.62; Si -0.27 0.72 -2.85; Si -0.49 -2.44 -1.69; Si -1.48 2.79 -0.29; N -1.58 1.77 -2.14; Si 2.18 -0.69 2.30; N 1.14 -2.03 2.30; Si 0.93 -3.05 0.96; N -1.85 -1.63 2.32; N 1.16 1.55 -2.88; N 3.05 1.65 -0.16"}, "cell 2": {"from_its_crystal_eV": 6.15, "charge_correction_in_that_eV": 1.75, "film's_bonds_changed": {"made": {"Si–N": 1}}, "neighbours_Å": "N 2.07, N 2.10, N 2.17, N 2.24, N 2.26, N 2.26, Si 2.47, Si 2.56", "guest's_Bader_charge_e": 1.14, "cell's_moment_μB": 1.0, "guest's_Hirshfeld_moment_μB": 0.81, "lowest_empty_level": {"over_the_film's_valence_edge_eV": -0.6, "share_on_the_guest": 0.71}, "atoms_within_3.6_Å_of_the_guest_xyz": "N -1.39 -0.77 1.33; N 1.79 -1.07 -0.16; N 0.29 0.66 2.04; N 1.25 1.41 -1.21; N -1.63 1.56 0.16; N -0.08 -1.20 -1.92; Si 0.09 0.55 -2.41; Si -1.45 1.08 1.81; Si -0.21 -1.01 2.55; Si 2.70 0.27 -0.99; Si 1.59 -1.91 -1.85; N -1.37 1.47 -2.51; Si 2.07 -2.24 1.10; N 0.73 -2.35 2.20; Si -2.54 1.92 -1.34; Si -2.95 -1.49 1.23; Si 1.73 1.33 2.81"}, "cell 3": {"from_its_crystal_eV": 5.99, "charge_correction_in_that_eV": 1.63, "film's_bonds_changed": {"broken": {"Si–N": 1}, "made": {"Si–N": 1}}, "neighbours_Å": "N 2.02, N 2.10, N 2.13, N 2.17, N 2.21", "guest's_Bader_charge_e": 1.15, "cell's_moment_μB": 1.0, "guest's_Hirshfeld_moment_μB": 0.78, "lowest_empty_level": {"over_the_film's_valence_edge_eV": -0.18, "share_on_the_guest": 0.68}, "atoms_within_3.6_Å_of_the_guest_xyz": "N 0.32 1.76 -0.94; N -1.65 0.99 0.85; N -1.61 -1.07 -0.90; N 1.40 -1.65 -0.18; N 1.74 0.88 1.03; Si 0.92 2.40 0.51; Si -2.61 -0.32 0.28; Si 2.67 -0.34 0.08; N 0.32 -0.72 -2.70; Si 1.04 -2.09 -1.93; Si -1.45 -0.87 -2.77; Si -1.62 -2.80 -0.72; Si -1.93 2.66 0.39; Si -1.30 1.54 2.65; N 0.20 0.86 3.26; N -0.51 2.96 1.55; N -2.87 -1.18 1.69; Si 1.87 0.97 2.85; N -1.41 -3.14 0.95; Si -0.41 2.91 -2.06"}, "cell 4": {"from_its_crystal_eV": 4.4, "charge_correction_in_that_eV": 1.65, "film's_bonds_changed": {"broken": {"Si–N": 2}, "made": {"Si–N": 1}}, "guest's_Bader_charge_e": 1.18, "cell's_moment_μB": 1.0, "guest's_Hirshfeld_moment_μB": 0.72, "highest_filled_level": {"over_the_film's_valence_edge_eV": -1.2, "share_on_the_guest": 0.66}, "lowest_empty_level": {"over_the_film's_valence_edge_eV": -0.01, "share_on_the_guest": 0.63}, "atoms_within_3.6_Å_of_the_guest_xyz": "N 1.30 -1.18 0.96; N 0.84 0.32 -1.87; N -1.21 -0.25 1.67; N 0.80 2.04 0.06; N -0.73 -2.11 -0.37; N -1.69 1.29 -1.10; Si -2.00 -1.41 0.71; Si 0.98 -2.50 -0.04; Si -0.83 2.57 -0.35; Si 1.73 1.71 -1.47; Si -1.41 0.64 -2.71; Si 1.90 -0.83 2.45; Si 1.80 -0.92 -2.59; N 1.73 -2.34 -1.59; N -3.19 -0.84 -0.36; Si -0.94 0.22 3.27; N -1.25 -1.11 -3.04; Si -3.36 0.85 -0.37; Si -1.21 -2.61 -1.99; N -1.63 2.92 1.06"}}}, "+4": {"mean_from_its_crystal_eV": {"r²SCAN": 8.56, "r²SCAN+rVV10": 8.41, "PBEsol": 7.9}, "mean_from_the_free_atom_eV": {"r²SCAN": 2.29, "r²SCAN+rVV10": 1.74, "PBEsol": 0.13, "HSE06": 2.28, "DD-PBE0": 2.27}, "r²SCAN_lowest_sites": {"cell 1": {"from_its_crystal_eV": 9.57, "charge_correction_in_that_eV": 2.64, "film's_bonds_changed": {"broken": {"Si–N": 1}, "made": {"Si–N": 2}}, "neighbours_Å": "N 1.91, N 2.12, N 2.21, N 2.23, N 2.28", "guest's_Bader_charge_e": 1.11, "cell's_moment_μB": 2.0, "guest's_Hirshfeld_moment_μB": 0.65, "atoms_within_3.6_Å_of_the_guest_xyz": "N 0.00 1.91 0.01; N -2.12 0.11 0.12; N -0.35 -2.19 0.04; N -0.83 -0.66 -1.96; N 1.14 0.70 1.85; Si -1.94 -1.63 0.63; Si 1.59 2.06 0.72; Si -2.28 0.28 -1.62; Si -0.28 0.73 -2.86; Si -0.48 -2.43 -1.70; Si -1.47 2.79 -0.28; N -1.59 1.79 -2.15; Si 2.18 -0.70 2.32; N 1.14 -2.04 2.29; Si 0.93 -3.05 0.96; N -1.85 -1.64 2.31; N 1.16 1.54 -2.88; N 3.05 1.65 -0.16"}, "cell 2": {"from_its_crystal_eV": 8.46, "charge_correction_in_that_eV": 2.74, "film's_bonds_changed": {"broken": {"Si–N": 1}, "made": {"Si–N": 1}}, "neighbours_Å": "N 1.98, N 2.13, N 2.17, N 2.25, N 2.30, N 2.33, Si 2.45, Si 2.55", "guest's_Bader_charge_e": 1.1, "cell's_moment_μB": 2.0, "guest's_Hirshfeld_moment_μB": 0.69, "highest_filled_level": {"over_the_film's_valence_edge_eV": -1.78, "share_on_the_guest": 0.28}, "atoms_within_3.6_Å_of_the_guest_xyz": "N 1.59 -1.18 -0.07; N -1.46 -0.81 1.32; N 0.20 0.63 2.07; N -0.15 -1.16 -1.92; N 1.19 1.52 -1.26; N -1.73 1.55 0.17; Si 0.00 0.58 -2.38; Si -1.55 0.98 1.77; Si -0.29 -1.06 2.55; Si 1.54 -1.73 -1.72; Si 1.97 -2.29 1.15; N -1.45 1.48 -2.50; Si 2.87 0.86 -1.49; N 0.64 -2.43 2.27; Si -2.61 1.92 -1.33; Si 1.64 1.29 2.82"}, "cell 3": {"from_its_crystal_eV": 8.9, "charge_correction_in_that_eV": 2.96, "film's_bonds_changed": {"broken": {"Si–N": 2}, "made": {"Si–N": 2}}, "neighbours_Å": "N 1.95, N 1.97, N 2.14, N 2.19, N 2.24, N 2.66", "guest's_Bader_charge_e": 1.39, "cell's_moment_μB": 2.0, "guest's_Hirshfeld_moment_μB": 1.34, "lowest_empty_level": {"over_the_film's_valence_edge_eV": -1.36, "share_on_the_guest": 0.61}, "atoms_within_3.6_Å_of_the_guest_xyz": "N 0.33 1.75 -0.79; N -1.54 -1.11 -0.54; N -1.62 0.93 1.05; N 1.39 -1.70 -0.02; N 1.71 0.81 1.19; Si 0.92 2.37 0.71; N 0.32 -0.79 -2.53; Si -2.62 -0.39 0.53; Si 2.69 -0.41 0.26; Si 1.03 -2.17 -1.76; Si -1.93 2.59 0.58; Si -1.59 -2.82 -0.55; N -0.49 2.90 1.73; Si -1.29 1.48 2.86; Si -0.40 2.90 -1.91; Si -1.41 -0.90 -3.08; N 0.22 0.79 3.47; N 3.38 0.07 -1.22"}, "cell 4": {"from_its_crystal_eV": 7.33, "charge_correction_in_that_eV": 2.99, "film's_bonds_changed": {"broken": {"Si–N": 2}, "made": {"Si–N": 1}}, "neighbours_Å": "N 2.00, N 2.00, N 2.02, N 2.15, N 2.24, N 2.45", "guest's_Bader_charge_e": 1.46, "cell's_moment_μB": 2.0, "guest's_Hirshfeld_moment_μB": 1.35, "lowest_empty_level": {"over_the_film's_valence_edge_eV": -1.51, "share_on_the_guest": 0.63}}}}}, "doubts": ["Some of these results are doubtful; see the notes after them."], "notes_on_the_results": {"doubts": ["At charge −1 in cell 1, the guest binds to or undoes a flaw of the cell's own (N with 2 bonds, N with 4 bonds, Si with 5 bonds), which may hold some of the charge, and may be rarer in a real film.", "At charge −1 in cell 2, the guest binds to or undoes a flaw of the cell's own (N with 2 bonds, N with 4 bonds), which may hold some of the charge, and may be rarer in a real film.", "At charge −1 in cell 3, the guest binds to or undoes a flaw of the cell's own (N with 2 bonds), which may hold some of the charge, and may be rarer in a real film.", "At charge −1 in cell 4, the guest binds to or undoes a flaw of the cell's own (N with 2 bonds, N with 4 bonds), which may hold some of the charge, and may be rarer in a real film.", "At charge 0 in cell 1, the guest binds to or undoes a flaw of the cell's own (N with 2 bonds, N with 4 bonds, Si with 5 bonds), which may hold some of the charge, and may be rarer in a real film.", "At charge 0 in cell 2, the guest binds to or undoes a flaw of the cell's own (N with 2 bonds, N with 4 bonds), which may hold some of the charge, and may be rarer in a real film.", "At charge 0 in cell 3, the guest binds to or undoes a flaw of the cell's own (N with 2 bonds), which may hold some of the charge, and may be rarer in a real film.", "At charge 0 in cell 4, the guest binds to or undoes a flaw of the cell's own (N with 2 bonds, N with 4 bonds), which may hold some of the charge, and may be rarer in a real film.", "At charge +1 in cell 2, the guest binds to or undoes a flaw of the cell's own (Si with 5 bonds), which may hold some of the charge, and may be rarer in a real film.", "At charge +1 in cell 3, the guest binds to or undoes a flaw of the cell's own (N with 2 bonds), which may hold some of the charge, and may be rarer in a real film.", "At charge +1 in cell 4, the guest binds to or undoes a flaw of the cell's own (N with 2 bonds, N with 4 bonds), which may hold some of the charge, and may be rarer in a real film.", "At charge +2 in cell 1, the guest binds to or undoes a flaw of the cell's own (N with 2 bonds, N with 4 bonds, Si with 5 bonds), which may hold some of the charge, and may be rarer in a real film.", "At charge +2 in cell 3, the guest binds to or undoes a flaw of the cell's own (N with 2 bonds), which may hold some of the charge, and may be rarer in a real film.", "At charge +2 in cell 4, the guest binds to or undoes a flaw of the cell's own (N with 2 bonds), which may hold some of the charge, and may be rarer in a real film.", "At charge +3 in cell 1, the guest binds to or undoes a flaw of the cell's own (N with 2 bonds), which may hold some of the charge, and may be rarer in a real film.", "At charge +3 in cell 3, the guest binds to or undoes a flaw of the cell's own (N with 2 bonds), which may hold some of the charge, and may be rarer in a real film.", "At charge +3 in cell 4, the guest binds to or undoes a flaw of the cell's own (N with 2 bonds, Si with 5 bonds), which may hold some of the charge, and may be rarer in a real film.", "At charge +4 in cell 1, in r²SCAN, r²SCAN+rVV10, PBEsol, HSE06 and DD-PBE0, a hole lies in the film, or in a new bond between its anions.", "At charge +4 in cell 1, the state in HSE06 and DD-PBE0 has a moment of about 0 μB, but the structure was found with 2.", "At charge +4 in cell 1, the guest binds to or undoes a flaw of the cell's own (N with 2 bonds), which may hold some of the charge, and may be rarer in a real film.", "At charge +4 in cell 2, in r²SCAN, r²SCAN+rVV10, PBEsol, HSE06 and DD-PBE0, a hole lies in the film, or in a new bond between its anions.", "At charge +4 in cell 3, the guest binds to or undoes a flaw of the cell's own (N with 2 bonds), which may hold some of the charge, and may be rarer in a real film.", "At charge +4 in cell 4, the state in PBEsol has a moment of about 0 μB, but the structure was found with 2.", "At charge +4 in cell 4, the guest binds to or undoes a flaw of the cell's own (N with 2 bonds, Si with 5 bonds), which may hold some of the charge, and may be rarer in a real film."]}, "run_times": ["the guest's starting places, by geometry alone, 4 runs: 9 to 10 s each on 4 vCPUs (AMD EPYC).", "relaxations with a learned potential, and not DFT, 48 runs (113 atoms): 4 to 44 s each on one shared H100.", "relaxations at each charge, in r²SCAN at the searches' cutoff, in our DFT code, 4 runs (113 atoms): 269 to 315 s each on one H200.", "relaxations at each charge, in r²SCAN at the searches' cutoff, in our DFT code, 7 runs (113 atoms): 255 to 1,145 s each on 4 vCPUs (AMD EPYC, AMD EPYC 9755).", "single points in r²SCAN, then r²SCAN+rVV10, then PBEsol, with the search for lower states, in our DFT code, 28 runs (112 to 113 atoms): 47 to 638 s each on 8 vCPUs (AMD EPYC, Intel Xeon).", "single points in HSE06, then DD-PBE0, with the search for lower states, in our DFT code, 28 runs (112 to 113 atoms): 13 to 45 s each on one H200.", "relaxations of the film with the guest taken out, in r²SCAN at the searches' cutoff, in our DFT code, 4 runs (112 atoms): 292 to 513 s each on 4 vCPUs (AMD EPYC).", "single points in r²SCAN, with the search for lower states, in our DFT code, 3 runs (112 atoms): 63 to 278 s each on 8 vCPUs (AMD EPYC).", "the free atom in r²SCAN, in our DFT code (1 atoms): 29 s on 8 vCPUs (AMD EPYC).", "the free atom in r²SCAN+rVV10, in our DFT code (1 atoms): 34 s on 8 vCPUs (AMD EPYC).", "the free atom in PBEsol, in our DFT code (1 atoms): 9 s on 8 vCPUs (AMD EPYC).", "the free atom in HSE06, in our DFT code (1 atoms): 70 s on 8 vCPUs (AMD EPYC).", "the free atom in DD-PBE0, in our DFT code (1 atoms): 63 s on 8 vCPUs (AMD EPYC).", "the guest's own crystal, relaxed in r²SCAN, in our DFT code (2 atoms): 16 s on 8 vCPUs (AMD EPYC).", "the guest's own crystal, relaxed in r²SCAN+rVV10, in our DFT code (2 atoms): 17 s on 8 vCPUs (AMD EPYC).", "the guest's own crystal, relaxed in PBEsol, in our DFT code (2 atoms): 9 s on 8 vCPUs (AMD EPYC)."]}